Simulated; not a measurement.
{"formula": "C8H12Cl6CuN4S2", "space_group": "P-1", "property": "electric field gradients and quadrupole couplings", "method": {"name": "r²SCAN+rVV10", "program": "dft", "known_error": "In our tests on 74 crystals, none a known magnet or with a U, 83 quadrupole couplings lay typically 10% from the measured ones, but small ones can be far off, and in four salts with nearly degenerate d orbitals Fe's Mössbauer splittings were mostly 1.6 to 3 times too large."}, "notes": ["The gradients are for atoms at rest. Vzz is the tensor's principal value of largest size. A coupling is the size of eQVzz/h, for the isotope's tabulated quadrupole moment Q (Stone, IAEA, INDC(NDS)-0833, 2021). A site's number counts its element's sites in the structure's order.", "The gradients are those of the magnetic state, whose order, uneven filling of the orbitals or slight distortion can give a site a gradient or an asymmetry that the structure's symmetry forbids. Where it makes a site's atoms differ, the largest is given. An NQR line leaves out the hyperfine field of that order, which would split it.", "Our tests had no ²H, and no ¹⁴N in a molecule. Where water or a CH₃, NH₃ or NH₄ group turns, a measured coupling is an average, and can be far smaller.", "The remaining notes are on the crystal's structure and ground state.", "r²SCAN binds monovalent Cu in halides too weakly against divalent Cu and the metal, by 0.3 to 0.5 eV for each Cu atom in our tests against measurement. So it makes the real CuCl, CuBr and CuI unstable, and halides with less Cu too stable.", "Without a U, the gap in r²SCAN+rVV10 of a compound with moments on an open d shell can be several times too narrow.", "r²SCAN+rVV10 can choose the wrong magnetic order, or give one to a crystal that really has none."], "caution": "The crystal's structure or ground state is in some doubt; see the notes after the results.", "structure": {"cell": {"a": 8.144, "b": 10.863, "c": 11.178, "alpha": 64.78, "beta": 78.72, "gamma": 85.35}, "sites": [["Cu", "2i", 0.2097, 0.2777, 0.2981], ["C", "2i", 0.0041, 0.7159, 0.3063], ["C", "2i", 0.1258, 0.6915, 0.3955], ["C", "2i", 0.2202, 0.5795, 0.4451], ["C", "2i", 0.2676, 0.755, 0.5188], ["C", "2i", 0.2993, 0.7675, 0.9263], ["C", "2i", 0.3272, 0.2568, 0.928], ["C", "2i", 0.459, 0.2066, 0.0108], ["C", "2i", 0.4672, 0.0825, 0.1118], ["N", "2i", 0.1529, 0.7891, 0.4391], ["N", "2i", 0.1683, 0.7063, 0.9241], ["N", "2i", 0.3149, 0.8328, 0.5696], ["N", "2i", 0.4064, 0.711, 0.0118], ["H", "2i", 0, 0.3703, 0.7185], ["H", "2i", 0.1346, 0.6114, 0.9965], ["H", "2i", 0.0979, 0.8834, 0.4071], ["H", "2i", 0.1197, 0.2606, 0.6509], ["H", "2i", 0.0954, 0.7542, 0.853], ["H", "2i", 0.2196, 0.1887, 0.9717], ["H", "2i", 0.2285, 0.4913, 0.4232], ["H", "2i", 0.273, 0.9304, 0.5433], ["H", "2i", 0.2887, 0.3607, 0.9108], ["H", "2i", 0.379, 0, 0.1494], ["H", "2i", 0.399, 0.6105, 0.0802], ["H", "2i", 0.4206, 0.8072, 0.6099], ["S", "2i", 0.3431, 0.5931, 0.5492], ["S", "2i", 0.3566, 0.9334, 0.8174], ["Cl", "2i", 0.0394, 0.4458, 0.1936], ["Cl", "2i", 0.0693, 0.1102, 0.2931], ["Cl", "2i", 0.0613, 0.8646, 0.148], ["Cl", "2i", 0.2779, 0.1541, 0.5002], ["Cl", "2i", 0.4047, 0.2628, 0.7611], ["Cl", "2i", 0.4454, 0.4043, 0.2192]], "relaxed_in": "r²SCAN+rVV10", "starting_structure": "a measured one from the Crystallography Open Database"}, "values": {"sites": {"Cu": {"Vzz_1e21_V_per_m2": -12.3, "asymmetry": 0.13, "Vzz_axis": "at 73° to its shortest bond (to Cl)", "isotope": "63Cu", "quadrupole_coupling_size_MHz": 65.2, "highest_NQR_line_MHz": 32.7}, "C1": {"Vzz_1e21_V_per_m2": 4.86, "asymmetry": 0.44}, "C2": {"Vzz_1e21_V_per_m2": -2.34, "asymmetry": 0.45}, "C3": {"Vzz_1e21_V_per_m2": -2.07, "asymmetry": 0.67}, "C4": {"Vzz_1e21_V_per_m2": 1.53, "asymmetry": 0.68}, "C5": {"Vzz_1e21_V_per_m2": 1.56, "asymmetry": 0.72}, "C6": {"Vzz_1e21_V_per_m2": 4.59, "asymmetry": 0.37}, "C7": {"Vzz_1e21_V_per_m2": -2.14, "asymmetry": 0.52}, "C8": {"Vzz_1e21_V_per_m2": -2.18, "asymmetry": 0.66}, "N1": {"Vzz_1e21_V_per_m2": -6.21, "asymmetry": 0.42, "isotope": "14N", "quadrupole_coupling_size_MHz": 3.07, "highest_NQR_line_MHz": 2.62}, "N2": {"Vzz_1e21_V_per_m2": -7.2, "asymmetry": 0.46, "isotope": "14N", "quadrupole_coupling_size_MHz": 3.56, "highest_NQR_line_MHz": 3.08}, "N3": {"Vzz_1e21_V_per_m2": -7.44, "asymmetry": 0.44, "isotope": "14N", "quadrupole_coupling_size_MHz": 3.68, "highest_NQR_line_MHz": 3.16}, "N4": {"Vzz_1e21_V_per_m2": -6.43, "asymmetry": 0.43, "isotope": "14N", "quadrupole_coupling_size_MHz": 3.18, "highest_NQR_line_MHz": 2.73}, "H1": {"Vzz_1e21_V_per_m2": 2.62, "asymmetry": 0.05, "isotope": "2H", "quadrupole_coupling_size_MHz": 0.181, "highest_NQR_line_MHz": 0.138}, "H2": {"Vzz_1e21_V_per_m2": 3.18, "asymmetry": 0.19, "isotope": "2H", "quadrupole_coupling_size_MHz": 0.22, "highest_NQR_line_MHz": 0.175}, "H3": {"Vzz_1e21_V_per_m2": 2.98, "asymmetry": 0.19, "isotope": "2H", "quadrupole_coupling_size_MHz": 0.206, "highest_NQR_line_MHz": 0.165}, "H4": {"Vzz_1e21_V_per_m2": 2.63, "asymmetry": 0.05, "isotope": "2H", "quadrupole_coupling_size_MHz": 0.182, "highest_NQR_line_MHz": 0.139}, "H5": {"Vzz_1e21_V_per_m2": 3.21, "asymmetry": 0.19, "isotope": "2H", "quadrupole_coupling_size_MHz": 0.222, "highest_NQR_line_MHz": 0.177}, "H6": {"Vzz_1e21_V_per_m2": 2.72, "asymmetry": 0.03, "isotope": "2H", "quadrupole_coupling_size_MHz": 0.188, "highest_NQR_line_MHz": 0.142}, "H7": {"Vzz_1e21_V_per_m2": 2.91, "asymmetry": 0.09, "isotope": "2H", "quadrupole_coupling_size_MHz": 0.201, "highest_NQR_line_MHz": 0.155}, "H8": {"Vzz_1e21_V_per_m2": 3.17, "asymmetry": 0.19, "isotope": "2H", "quadrupole_coupling_size_MHz": 0.219, "highest_NQR_line_MHz": 0.175}, "H9": {"Vzz_1e21_V_per_m2": 2.68, "asymmetry": 0.04, "isotope": "2H", "quadrupole_coupling_size_MHz": 0.185, "highest_NQR_line_MHz": 0.141}, "H10": {"Vzz_1e21_V_per_m2": 2.94, "asymmetry": 0.1, "isotope": "2H", "quadrupole_coupling_size_MHz": 0.203, "highest_NQR_line_MHz": 0.157}, "H11": {"Vzz_1e21_V_per_m2": 2.84, "asymmetry": 0.2, "isotope": "2H", "quadrupole_coupling_size_MHz": 0.196, "highest_NQR_line_MHz": 0.157}, "H12": {"Vzz_1e21_V_per_m2": 3.43, "asymmetry": 0.19, "isotope": "2H", "quadrupole_coupling_size_MHz": 0.237, "highest_NQR_line_MHz": 0.189}, "S1": {"Vzz_1e21_V_per_m2": 19.1, "asymmetry": 0.76, "isotope": "33S", "quadrupole_coupling_size_MHz": 32.1, "highest_NQR_line_MHz": 17.5}, "S2": {"Vzz_1e21_V_per_m2": 19.0, "asymmetry": 0.77, "isotope": "33S", "quadrupole_coupling_size_MHz": 31.8, "highest_NQR_line_MHz": 17.4}, "Cl1": {"Vzz_1e21_V_per_m2": 12.0, "asymmetry": 0.41, "isotope": "35Cl", "quadrupole_coupling_size_MHz": 23.7, "highest_NQR_line_MHz": 12.2}, "Cl2": {"Vzz_1e21_V_per_m2": 12.0, "asymmetry": 0.19, "isotope": "35Cl", "quadrupole_coupling_size_MHz": 23.8, "highest_NQR_line_MHz": 11.9}, "Cl3": {"Vzz_1e21_V_per_m2": 35.5, "asymmetry": 0.06, "isotope": "35Cl", "quadrupole_coupling_size_MHz": 70.2, "highest_NQR_line_MHz": 35.1}, "Cl4": {"Vzz_1e21_V_per_m2": 11.8, "asymmetry": 0.31, "isotope": "35Cl", "quadrupole_coupling_size_MHz": 23.3, "highest_NQR_line_MHz": 11.8}, "Cl5": {"Vzz_1e21_V_per_m2": 35.8, "asymmetry": 0.04, "isotope": "35Cl", "quadrupole_coupling_size_MHz": 70.7, "highest_NQR_line_MHz": 35.4}, "Cl6": {"Vzz_1e21_V_per_m2": 11.5, "asymmetry": 0.19, "isotope": "35Cl", "quadrupole_coupling_size_MHz": 22.8, "highest_NQR_line_MHz": 11.5}}}, "ground_state": {"method": "r²SCAN+rVV10", "program": "dft", "energy_above_hull_meV_per_atom": 183, "magnetic_order": "antiferromagnetic", "kind_of_order_is_decided_in_this_method": false}, "notes_on_the_results": {"notes": ["By Löwdin's projections, Cu's d orbitals hold 9.42 electrons, and dxy + dx²−y² − (dxz + dyz)/2 − dz² is −0.52, with z along the axis of Vzz. These counts move charge from anions to cations, so they compare only between sites with like neighbours, and to about 0.03 electron. A positive imbalance makes Vzz more positive, but uneven p orbitals, which aren't counted, often outweigh it.", "The remaining notes are on the crystal's structure and ground state.", "The magnetic order is undecided, since the lowest states are too close to rank with confidence."]}, "run_times": {"this_property": ["r²SCAN+rVV10 single point with electric field gradients (66 atoms, 48 k-points, spin-polarised): 5.8 min on 16 vCPUs (Intel Xeon).", "r²SCAN+rVV10 single point (66 atoms, 48 k-points, spin-polarised): 6.7 min on 16 vCPUs (Intel Xeon).", "Together these used 3.3 vCPU-hours."]}}